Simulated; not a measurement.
{"formula": "NaEu3(SO4)4", "space_group": "Pm", "property": "Mössbauer parameters", "of": {"nucleus": "151Eu"}, "method": {"name": "r²SCAN", "program": "dft", "known_error": "In our tests its isomer shifts missed 26 measured ones by 1.3 mm/s on average, of a range of 14."}, "notes": ["The parameters are for atoms at rest. Velocities are for the γ ray of 21.54 keV. The coupling is eQVzz, for the ground level's tabulated quadrupole moment Q of +903 mb (Stone, IAEA, INDC(NDS)-0833, 2021). A site's number counts its element's sites in the structure's order.", "The isomer shift is against EuF₃, from the density at the nucleus by a straight line that is fitted to the measured shifts of 26 sites. It spreads the shifts of Eu(II) about half as widely again as they are measured. For Eu(III) it has held only in oxides and a fluoride. Beside Cl and Br, r²SCAN left that ion partly divalent, and its shift 4 mm/s too low. We haven't compared this nucleus's calculated couplings with measured ones.", "Spin–orbit coupling is left out, which can move the gradients at and beside Eu. In our tests it moved some heavy elements' by next to nothing, and Bi's in Bi₂Se₃ by over half.", "The gradients are those of the magnetic state, whose order, uneven filling of the orbitals or slight distortion can give a site a gradient or an asymmetry that the structure's symmetry forbids.", "In a metal, Eu that is really trivalent or of intermediate valence can come out too nearly divalent, with a shift that is several mm/s too low.", "The remaining notes are on the crystal's structure and ground state.", "r²SCAN puts Eu's filled 4f levels too high, which narrows the gap of a compound of divalent Eu or closes it, and its volume can be 5% too small.", "Without a U, r²SCAN can turn an insulating oxide or halide with moments into a metal.", "r²SCAN can choose the wrong magnetic order in a metal."], "caution": "The crystal's structure or ground state is in some doubt; see the notes after the results.", "values": {"sites": {"Eu1": {"isomer_shift_mm_per_s": -10.5, "quadrupole_coupling_mm_per_s": null}, "Eu2": {"isomer_shift_mm_per_s": -10.5, "quadrupole_coupling_mm_per_s": null}, "Eu3": {"isomer_shift_mm_per_s": -10.4, "quadrupole_coupling_mm_per_s": null}}, "mean_isomer_shift_mm_per_s": -10.5}, "structure": {"cell": {"a": 6.789, "b": 5.329, "c": 8.162, "beta": 89.87}, "sites": [["Na", "1a", -0.0079, 0, -0.0147], ["Eu", "1a", 0.1584, 0, 0.4793], ["Eu", "1b", 0.4758, 0.5, 0.1075], ["Eu", "1b", 0.6687, 0.5, 0.6156], ["S", "1a", 0.5021, 0, 0.858], ["S", "1a", 0.6409, 0, 0.3542], ["S", "1b", 0.0029, 0.5, 0.2352], ["S", "1b", 0.1382, 0.5, 0.7313], ["O", "1a", 0.3671, 0, 0.9992], ["O", "1a", 0.4012, 0, 0.6989], ["O", "1a", 0.7395, 0, 0.1969], ["O", "1a", 0.779, 0, 0.495], ["O", "1b", 0.2349, 0.5, 0.8907], ["O", "1b", 0.2857, 0.5, 0.596], ["O", "1b", 0.8535, 0.5, 0.1066], ["O", "1b", 0.9116, 0.5, 0.3996], ["O", "2c", 0.0111, 0.2746, 0.7137], ["O", "2c", 0.1327, 0.2755, 0.2216], ["O", "2c", 0.5114, 0.2264, 0.3711], ["O", "2c", 0.6271, 0.2293, 0.8673]], "relaxed_in": "r²SCAN", "starting_structure": "a guess, made by putting other elements into another crystal's structure, and relaxing or resizing it with learned potentials"}, "ground_state": {"method": "r²SCAN", "program": "dft", "energy_above_hull_meV_per_atom": 0, "magnetic_order": "antiferromagnetic", "kind_of_order_is_decided_in_this_method": false}, "notes_on_the_results": {"notes": ["At Eu1 the quadrupole coupling comes out as 13.97 mm/s in size. That isn't given as a value, since a coarser mesh of k-points changes it by 4.94 mm/s.", "At Eu2 the calculation gives a quadrupole coupling eQVzz of +11.98 mm/s, from Vzz = +9.53 along b and η = 0.77, with Vzz in 10²¹ V/m².", "At Eu3 the calculation gives a quadrupole coupling eQVzz of −13.30 mm/s, from Vzz = −10.6 at 25° to its shortest bond (to O) and η = 0.89 (a coarser mesh of k-points changes it by 3.06 mm/s), with Vzz in 10²¹ V/m².", "No quadrupole coupling is given as a value, since the f shell isn't half full, and this calculation can't be relied on for which of its orbitals are filled.", "No hyperfine field is given, since in our tests at Eu and Gd its contact part was 3 to 8 times the whole measured field.", "The remaining notes are on the crystal's structure and ground state.", "The magnetic order is undecided, since the lowest states are too close to rank with confidence.", "The ground state's Fermi level lies less than 0.1 eV below a gap of about 3.8 eV, with 2 holes between them for every 48 atoms. A functional without exact exchange, or a high symmetry, can spread out a carrier that the real crystal traps."]}, "run_times": {"this_property": ["r²SCAN single point with electric field gradients, with its SCF unconverged, 2 runs (48 atoms, 160 k-points, spin-polarised): 5.6 to 23 min each on 16 vCPUs.", "r²SCAN single point with electric field gradients (48 atoms, 160 k-points, spin-polarised): 24 min on 32 vCPUs (Intel Xeon).", "r²SCAN single point with electric field gradients (48 atoms, 90 k-points, spin-polarised): 10 min on 16 vCPUs (AMD EPYC).", "Together these used 23 vCPU-hours."]}}